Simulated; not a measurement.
{"formula": "Tl2Cr2AsS6", "space_group": "C2/m", "property": "relaxed structure and formation energy", "method": {"name": "r²SCAN", "program": "our DFT code", "known_error": "On compounds other than oxides and halides in our tests, it missed measured formation enthalpies by 0.06 eV per atom and volumes by 1.6% on average. Its competing phases and elements may have used any of our builds. Put on one zero, their energies agreed within 0.13 meV per atom in nine of ten, but about one magnetic run in fifty ended in another state."}, "notes": ["A learned potential took the relaxation's first steps, and DFT finished it. No distortion of lower symmetry was looked for, except any that an order of spins or orbitals brings, so the crystal may be unstable against one.", "The values with spin–orbit coupling rest on a further run, with no atom moved and the spins started along c. All the others leave it out. In our tests on six compounds, our DFT code and VASP differed by 0.01 eV per atom on average in the coupling's effect on the formation energy.", "The hull is built from a list of measured and predicted phases of these elements, in the same method. Most of those were relaxed by a learned potential and then loosely by DFT, which in a few left the potential's cell as it was.", "In our tests the cohesive energies of 22 transition metals missed by 0.4 eV per atom on average, and a compound carries its elements' errors in proportion.", "Without spin–orbit coupling, which lowers free atoms of Tl, Pb, Bi and Po, the cohesive energy is too high.", "A label such as S1 counts that element's sites, in the structure's order.", "Our list of phases has no other structure of this formula, so none was compared.", "Its gap is called direct or indirect in the zone of the magnetic cell, which is twice as large as the crystal's primitive cell and folds its bands.", "r²SCAN can choose the wrong magnetic order, or give one to a crystal that really has none."], "caution": "Some of these results are doubtful; see the notes after them.", "values": {"formation_energy_eV_per_atom": -0.664, "energy_above_hull_meV_per_atom": 22, "cohesive_energy_eV_per_atom": 3.55, "band_gap_eV": 0.64, "gap_is_direct": false, "least_direct_gap_eV": 0.79, "density_g_per_cm3": 5.28, "volume_Å3_per_atom": 22.28, "magnetic_order": "antiferromagnetic", "kind_of_order_is_decided_in_this_method": false, "net_moment_μB_per_formula_unit": 0.0, "formation_energy_with_spin_orbit_eV_per_atom": -0.637, "band_gap_with_spin_orbit_eV": 0.61, "dimensions_of_bonding": 3, "is_polar": false, "nearest_neighbours_Å": {"Cr–S": 2.41, "As–S": 2.47, "Tl–S": 3.17}, "neighbours": {"Tl": "6 S (2 at 3.17, 2 at 3.18 and 2 at 3.20 Å) and 3 Tl (1 at 3.52 and 2 at 3.58 Å)", "Cr": "6 S at 2.41 Å [CrS₆ octahedron, angles 84 to 94°]", "As": "6 S (4 at 2.47 and 2 at 2.48 Å) [AsS₆ octahedron, angles 85 to 95°]", "S1": "2 Cr at 2.41 Å, 1 As at 2.48 Å and 2 Tl at 3.20 Å", "S2": "2 Cr at 2.41 Å, 1 As at 2.47 Å and 2 Tl at 3.17 and 3.18 Å"}, "shortest_distances_of_other_pairs_Å": {"Cr–Cr": 3.55}, "lowest_mixture_of_other_formulas": [{"formula": "TlCr3S5", "space_group": "C2/m", "share_of_atoms": 0.545, "formation_energy_eV_per_atom": -0.988, "structure_is_from": "the Materials Project"}, {"formula": "TlAsS2", "space_group": "P2_1/c", "share_of_atoms": 0.303, "formation_energy_eV_per_atom": -0.332, "structure_is_from": "the Materials Project"}, {"formula": "Tl3AsS4", "space_group": "Pnma", "share_of_atoms": 0.121, "formation_energy_eV_per_atom": -0.387, "structure_is_from": "the Materials Project"}, {"formula": "S", "share_of_atoms": 0.03}], "energy_above_that_mixture_meV_per_atom": 22}, "structure": {"cell": {"a": 6.168, "b": 10.675, "c": 7.711, "beta": 105.09}, "sites": [["Tl", "4g", 0, 0.165, 0], ["Cr", "4h", 0, 0.3324, 0.5], ["As", "2c", 0, 0, 0.5], ["S", "4i", 0.2861, 0, 0.3258], ["S", "8j", 0.2279, 0.1696, 0.6745]], "relaxed_in": "r²SCAN", "before_relaxation": {"source": "a calculated one from the Alexandria database", "space_group": "C2/m", "cell": {"a": 6.197, "b": 10.733, "c": 7.704, "beta": 104.91}, "sites": [["Tl", "4g", 0, 0.1638, 0], ["Cr", "4h", 0, 0.3323, 0.5], ["As", "2c", 0, 0, 0.5], ["S", "4i", 0.2907, 0, 0.3272], ["S", "8j", 0.2278, 0.1717, 0.6732]]}}, "notes_on_the_results": {"notes": ["Through its 6 S, Tl shares edges with 3 Tl, 4 Cr and 2 As, and corners with 4 Cr and 2 As. Through its 6 S, Cr shares edges with 4 Tl, 3 Cr and 3 As, and corners with 4 Tl. Through its 6 S, As shares edges with 4 Tl and 6 Cr, and corners with 4 Tl.", "The formation energy is relative to hcp Tl, antiferromagnetic bcc Cr, black As (not its usual form) and orthorhombic S₈.", "The magnetic order is undecided, since the lowest states are too close to rank with confidence.", "The gap depends on the order: in r²SCAN and on the same k-points, another state, with a net moment of 5.0 μB per formula unit, has a gap that is 0.21 eV narrower.", "Without a U, the gap in r²SCAN of a compound with moments on an open d shell can be several times too narrow."]}, "run_times": {"relaxation_and_ground_state": ["The learned potential PET-OMat, first guess at the structure, which DFT may not use (11 atoms): 7 s on 4 vCPUs (AMD EPYC).", "Our DFT code, r²SCAN single point, 9 runs (11 atoms): from 11 s (84 k-points, light settings) to 37 s (84 k-points, spin-polarised, light settings) on 4 vCPUs (Intel Xeon), summing to 3.0 min.", "Our DFT code, r²SCAN single point, 12 runs (spin-polarised): from 9 s to 23 s (both of those: 22 atoms, 48 k-points, light settings) on 16 vCPUs, summing to 3.0 min.", "Our DFT code, r²SCAN relaxation, 4 runs (spin-polarised): from 17 s (11 atoms, 180 k-points, 2 steps) to 39 s (22 atoms, 96 k-points, 4 steps) on 16 vCPUs (Intel Xeon), summing to 1.8 min.", "Our DFT code, r²SCAN single point with band energies, 5 runs (22 atoms, spin-polarised): from 23 s (32 k-points, bands at 13 k-points) to 56 s (96 k-points, bands at 97 k-points) on 16 vCPUs (Intel Xeon), summing to 3.4 min.", "Our DFT code, r²SCAN+SOC single point with band energies (22 atoms, 32 k-points, bands at 13 k-points): 77 s on 16 vCPUs (Intel Xeon).", "Together these used 2.7 vCPU-hours."]}}